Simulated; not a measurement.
{"formula": "MgAg12Al3", "space_group": "P4/mmm", "property": "Bader charges", "method": {"name": "r²SCAN, with Bader's analysis of the density", "program": "our DFT code", "known_error": "In our tests on over 100 crystals, our DFT code's and VASP's mean charges of an element differed by 0.01 e in the median, and by about 0.3 e at most, in perchlorates, where our DFT code's match a calculation with all the electrons."}, "notes": ["Sites are numbered by element in the order of the structure's list, and are given only where an element's atoms differ by 0.05 e or more.", "A Bader charge is not an oxidation state: in a salt it's usually smaller, and in an alloy it also counts how the atoms share the space.", "Our own script averages the atoms' charges, and gives any maximum of the density on a bond between two like atoms of a non-metal or metalloid to those atoms.", "Electrons between the atoms, as in an electride, count as an atom's unless the density has a maximum there."], "structure": {"cell": {"a": 4.097, "c": 16.076}, "sites": [["Mg", "1a", 0, 0, 0], ["Ag", "1c", 0.5, 0.5, 0], ["Ag", "1d", 0.5, 0.5, 0.5], ["Ag", "2h", 0.5, 0.5, 0.2526], ["Ag", "4i", 0, 0.5, 0.129], ["Ag", "4i", 0, 0.5, 0.3762], ["Al", "1b", 0, 0, 0.5], ["Al", "2g", 0, 0, 0.2518]], "relaxed_in": "r²SCAN", "starting_structure": "a calculated one from the Alexandria database"}, "values": {"mean_charges_e": {"Mg": 1.57, "Ag": -0.38, "Al": 1.0}, "charges_of_unlike_sites_e": {"Ag1": -0.55, "Ag2": -0.3, "Ag3": -0.29, "Ag4": -0.43, "Ag5": -0.35}, "mean_basin_volumes_Å3": {"Mg": 6.2, "Ag": 19.0, "Al": 12.1}}, "ground_state": {"method": "r²SCAN", "program": "our DFT code", "energy_above_hull_meV_per_atom": 36, "magnetic_order": "none"}, "run_times": {"this_property": ["Our DFT code, r²SCAN single point with Bader charges (16 atoms, 768 k-points): 28 s on 16 vCPUs (Intel Xeon)."]}}